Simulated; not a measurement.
{"formula": "VCoNiGa", "space_group": "I-4m2", "property": "magnetocrystalline anisotropy and orbital moments", "method": {"name": "r²SCAN with spin–orbit coupling, by second variation with a local stand-in for r²SCAN's exchange–correlation kernel in the spins' response", "program": "dft", "known_error": "On 20 ferromagnetic metals in our tests, given their measured structures and orders, it had the measured easy direction for 15 and the anisotropy constant within a factor of two for 10, but another order can reverse its sign."}, "notes": ["Orbital moments are means over a site's atoms, within atomic spheres, in second variation, and positive where parallel to the atom's spin.", "The finest k-mesh has 5,832 points, with 40 empty bands and a smearing of 0.1 eV.", "The anisotropy is for 0 K, and includes the dipolar energy. We haven't tested the orbital moments against measurements.", "The remaining notes are on the crystal's structure and ground state.", "r²SCAN puts the magnetic metals Cr, Fe and Co too low in energy beside many of their compounds, so one that has been made can seem unstable, most of all where that element is among its competing phases.", "r²SCAN can give a metal moments that are too large, or that the real one lacks, and can choose the wrong order."], "caution": "Some of these results are doubtful; see the notes after them.", "values": {"anisotropy_constant_MJ_per_m3": -0.18, "anisotropy_energy_meV_per_magnetic_atom": -0.017, "easy_plane_at_right_angles_to": "c", "direction_is_clear_of_the_k_point_error": true, "field_that_turns_it_out_of_the_plane_T": 0.61, "spin_magnetisation_T": 0.72, "orbital_moments_μB": {"spins along c": {"Co": 0.034, "Ni": 0.023}, "spins along a": {"Co": 0.034, "Ni": 0.023}}}, "structure": {"cell": {"a": 4.088, "c": 5.73}, "sites": [["V", "2a", 0, 0, 0], ["Co", "2c", 0, 0.5, 0.25], ["Ni", "2d", 0, 0.5, 0.75], ["Ga", "2b", 0, 0, 0.5]], "relaxed_in": "r²SCAN", "starting_structure": "a calculated one from the Alexandria database"}, "ground_state": {"method": "r²SCAN", "program": "dft", "energy_above_hull_meV_per_atom": 31, "magnetic_order": "ferromagnetic"}, "notes_on_the_results": {"notes": ["Spin–orbit coupling is added to the collinear state by second variation. In r²SCAN the spin moments within atomic spheres are V 1.01, Co 1.36, Ni 0.62 μB. The magnetic atoms are taken to be those of V, Co and Ni.", "The spins lie in the plane at right angles to c. Along c they cost 0.0175 meV per magnetic atom more, so K = −0.175 MJ/m³, to within about 0.018 from the k-points and their smearing.", "In meV per magnetic atom, the energy along a less that along c is made of −0.0174 from spin–orbit coupling in second variation and +0.0000 from the dipolar fields of every atom's moment (without a sample's shape). Half the change in each element's spin–orbit energy is V +0.0074, Co −0.0156, Ni −0.0098, Ga +0.0004. That splits what two elements cause together equally between them, and would add up to the first part if second order were exact.", "As a magnet it has no easy axis, and so no magnetic hardness.", "The DFT code's own check of how the spins respond is poor here, so second variation may be far off a self-consistent result.", "The remaining notes are on the crystal's structure and ground state.", "The crystal's relaxation moved far from the starting structure.", "The crystal's structure is within 0.1 Å of space group F-43m."]}, "run_times": {"this_property": ["r²SCAN single point with force-theorem magnetic anisotropy, 2 runs (4 atoms, 9×9×9 k-mesh, spin-polarised): 48 s and 2.0 min (18×18×18 k-mesh for the non-self-consistent bands) on 4 vCPUs (AMD EPYC).", "pymatgen, Ewald sums of magnetic dipoles: 1 s on 4 vCPUs (AMD EPYC).", "Together these used 11 vCPU-minutes."]}}